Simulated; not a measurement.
{"formula": "ZnO", "space_group": "F-43m", "property": "point defect", "of": {"defect": "interstitial O"}, "method": {"name": "r²SCAN supercell at one k-point, searched from several starting structures in PBEsol, corrected for its size, and set against HSE06's band edges", "program": "VASP 6.6.1, with our DFT code for the band edges and the permittivity, and pydefect 0.10.1 for the correction", "known_error": "This sort of defect wasn't checked systematically, but donors' levels deeper than 0.1 eV were 0.4 eV from measured ones on average, and anion vacancies' 0.6 eV; formation energies were 0.5 eV off for Schottky and Frenkel pairs, nearly all in halides, and a like calculation of neutral oxygen vacancies was 0.8 eV off."}, "notes": ["O₂ is taken as no richer than at 1000 K and 1 bar, and all else is at 0 K.", "The remaining notes are on the crystal's structure and ground state.", "A real form can lie above another if it is made at high pressure or temperature. DFT can also misrank two forms, as r²SCAN puts rutile above anatase, and hcp Co above bcc.", "The gap of an oxide of Zn, Cd, In or tetravalent Sn in r²SCAN is often half the real one."], "caution": "Some of these results are doubtful; see the notes after them.", "values": {"host_band_gap_eV": 2.4, "stable_charges": [0], "further_charges_may_be_stable": true, "transition_levels": [], "formation_energy_with_fermi_level_at_valence_band_top_eV": {"0": 3.25, "-1": 5.81, "-2": 8.58}, "formation_energy_with_fermi_level_in_mid_gap_eV": 3.25, "growth_for_these_energies": {"favours_the_defect": "most", "chemical_potentials_from_elements_at_0_K_eV": {"O": -1.1}, "in_equilibrium_with": ["O₂ gas at 1000 K and 1 bar"]}, "opposite_growth": {"chemical_potentials_from_elements_at_0_K_eV": {"O": -3.25}, "in_equilibrium_with": ["elemental Zn"], "adds_to_formation_energy_eV": 2.15}}, "structure": {"cell": {"a": 4.553}, "sites": [["Zn", "4a", 0, 0, 0], ["O", "4c", 0.25, 0.25, 0.25]], "relaxed_in": "r²SCAN", "starting_structure": "a calculated one from the Materials Project"}, "ground_state": {"method": "r²SCAN", "program": "our DFT code", "energy_above_hull_meV_per_atom": 9, "magnetic_order": "none"}, "notes_on_the_results": {"notes": ["Charges from +2 to −2 were calculated, in a supercell of 54 atoms whose images lie 9.7 Å apart. There, at one mean-value k-point, away from Γ, VASP relaxed 22 defect structures with PBEsol, and then, with r²SCAN, the best at each charge that the defect held. A relaxation stops, often at its first step in the second functional, once it is predicted to gain under 4 meV more in the first or 8 meV in the second, and that gain is counted. One that runs out of steps may have up to 50 meV left. The size correction (after Kumagai and Oba) uses a static permittivity of 9.3.", "Aligned by the mean electrostatic potential, HSE06's valence-band top lies 0.91 eV below r²SCAN's, and its conduction-band bottom 0.37 eV above r²SCAN's, whose gap is 1.13 eV with the supercell's settings. Unless it is said below, a deep level stays put while those edges move, so its depth changes by that edge's shift.", "The defect seems to be neutral at every Fermi level, with no level in the gap. It isn't known whether the defect can turn positive. No negative state was found to be stable in the gap (though the crossing (0/−1) lies only 0.16 eV inside the conduction band).", "At a charge of 0, it has 1 O at 1.54 Å, and one O atom has moved 0.8 Å away from it.", "At a charge of +2 it or the atoms near it can rearrange, but the best such structure that was found seems to miss being stable by 0.09 eV (which isn't settled) where it comes nearest: it has 4 Zn at 1.90 to 2.06 Å.", "From its element at 0 K, whatever else that would form, it costs 1.10 eV less.", "This method gives each carrier all of its band edge's move from r²SCAN to HSE06, or none of it, though a carrier may really take a part. Carriers that several atoms near the defect share are given none, which may leave the calculated state too low at a charge of +2 and +1. So the energy at a charge of +2 or +1 turns on that, and isn't settled.", "These numbers aren't settled, and are only for information. With the Fermi level at the valence-band top, the formation energy came out at 3.34 eV at a charge of +2 and 3.27 eV at +1.", "Only the nearest neighbours are listed, so longer bonds may be left out. HSE06 often makes so wide a gap too narrow, by a few tenths of an eV or, in the widest, by over 2 eV, so levels may lie further from one edge or both than is given, and one just inside the true gap may be missed. The edges' error also passes into the formation energies of charged states, and of those with a shallow or localised carrier.", "The remaining notes are on the crystal's structure and ground state.", "The crystal lies 9 meV per atom above another structure of this formula, a measured one (COD 2300450) in space group P6_3mc."]}, "run_times": {"this_property": ["Our DFT code, r²SCAN single point (2 atoms, 7×7×7 k-mesh): 4 s on 4 vCPUs (AMD EPYC).", "Our DFT code, HSE06 single point (2 atoms, 9×9×9 k-mesh): 6 s on 16 vCPUs (AMD EPYC).", "Our DFT code, r²SCAN single point with band energies (2 atoms, 9×9×9 k-mesh, bands at 4 k-points): 6 s on 4 vCPUs (Intel Xeon).", "Our DFT code, r²SCAN DFPT Γ-point phonons, permittivity and Born charges with their ground state (2 atoms, 10×10×10 k-mesh, further k-points of its own for the field's response): 13 s on 4 vCPUs (AMD EPYC).", "pydefect, finite-size charge corrections, 19 runs: 1 to 3 s each on 4 vCPUs, summing to 41 s.", "Its runs, timed or not, include those on the perfect crystal, and any on an element, but not those behind its hull of competing phases."]}}